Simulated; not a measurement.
{"formula": "LaNi3Si2", "space_group": "P6_3/mmc", "property": "plasma frequency and Fermi velocity", "method": {"name": "r²SCAN", "program": "The DFT code and BoltzTraP2 26.3.1", "known_error": "In our tests on 28 metals, its plasma frequencies missed the measured ones by 13% in the median and were mostly too high, most of all in the magnets Fe and FeSn, at 1.7 and 2.6 times the measured."}, "notes": ["BoltzTraP2 interpolated the bands from 224 irreducible k-points. The sums over the Fermi surface are at 300 K, without spin–orbit coupling. The plasma frequency is Drude's, unscreened. All electrons are taken to have one mean free path λ, which isn't calculated. Correlations that make electrons heavier are left out."], "values": {"plasma_frequency_eV": 4.63, "rms_fermi_velocity_1e5_m_per_s": 4.61, "resistivity_times_mean_free_path_1e-16_ohm_m2": 11.4, "lowest_plasma_frequency_eV": 3.3, "highest_plasma_frequency_eV": 5.17, "resistivity_times_mean_free_path_along_best_axis_1e-16_ohm_m2": 9.54, "resistivity_times_mean_free_path_along_worst_axis_1e-16_ohm_m2": 18.7}, "structure": {"cell": {"a": 3.947, "c": 13.699}, "sites": [["La", "2b", 0, 0, 0.25], ["Ni", "2a", 0, 0, 0], ["Ni", "4f", "1/3", "2/3", 0.0755], ["Si", "4f", "1/3", "2/3", 0.5928]], "relaxed_in": "r²SCAN", "starting_structure": "a calculated one from the Alexandria database"}, "ground_state": {"method": "r²SCAN", "program": "dft", "energy_above_hull_meV_per_atom": 29, "magnetic_order": "none"}, "notes_on_the_results": {"notes": ["The plasma frequency is 5.17 eV in the ab plane and 3.30 along c, with a root mean square of 4.63. On their own k-mesh, these sums have 0.60 states per eV and atom at the Fermi level.", "The resistivity times λ is 9.54 × 10⁻¹⁶ Ω m² in the ab plane and 18.7 along c, with a harmonic mean of 11.4."]}, "run_times": {"this_property": ["r²SCAN single point with band energies (12 atoms, 300 k-points, bands at 57 k-points): 20 s on 4 vCPUs (AMD EPYC).", "r²SCAN single point with band energies, 4 runs (12 atoms, 300 k-points): from 11 s (bands at 99 k-points) to 22 s (bands at 320 k-points) on 16 vCPUs (AMD EPYC), summing to 67 s.", "BoltzTraP2, band interpolation and Boltzmann transport, 3 runs (12 atoms): from 7 s (9 bands, 99 irreducible k-points) to 8 s (10 bands, 224 irreducible k-points) on 4 vCPUs (Intel Xeon), summing to 23 s.", "Together these used 21 vCPU-minutes."]}}